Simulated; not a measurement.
{"property": "how strain changes a point defect's energies", "host": "bcc Mo", "formula": "Mo", "defect": "Fe on a site of Mo", "symbol": "Fe_Mo", "method": "Plane-wave PAW DFT, in a supercell of 128 sites with 6×6×6 k-points, Methfessel–Paxton smearing of 0.2 eV and the defect's own symmetry, at 0 K and without vibrations, dispersion or spin–orbit coupling. It started on that site and was rattled and relaxed, and no other site was searched. PBEsol relaxed the atoms to 0.005 eV/Å without strain, and to 0.01 at each strain of the series. r²SCAN and RPBE each moved the atoms again, without strain. Each method has its own lattice and elastic constants, and its cutoff's middle is 390 eV in PBEsol, 570 eV in r²SCAN and 390 eV in RPBE. Each relaxed cell was searched for lower electronic states of that symmetry. A strained one starts from the unstrained structure and magnetic order, so another form may come lower under strain. Dipoles come from the stress less the perfect supercell's, averaged over the defect's own symmetry.", "known_error": "On about 4×4×4 k-points the main method (PBEsol, or RPBE in Fe, Co and Ni) missed 63 measured volumes of solutes and vacancies in elemental metals by just over 25% of their mean size on average, with every clear sign right, which narrowly fails a mark that was set beforehand. It was worst in iron and for both vacancies that were checked, whose contractions came out about twice the measured ones. No compound was checked. The series' departures from straight lines depend on the k-mesh, and are unsure.", "definitions": "Strain and stress are positive in tension. The conventional cell's a lies along x and its b in the plane of x and y, and tensors are listed as xx, yy, zz, yz, xz and xy. The elastic dipole is minus the formation energy's slope in the strain, with the atoms' chemical potentials fixed. The relaxation volume is that energy's slope in the pressure, where 1 Å³ is 6.24 meV/GPa. It's the crystal's change of volume at a fixed number of sites. An atom's listed neighbours are only its nearest, and may leave out bonds that are over about a tenth longer. Under biaxial strain the crystal is a film on the named plane with a free face, and under uniaxial stress a bar along the named direction with free sides, both by linear elasticity.", "notes": [], "host_crystal": {"space_group": "Im-3m", "a_b_c_Å": {"PBEsol": [3.13, 3.13, 3.13], "r²SCAN": [3.151, 3.151, 3.151], "RPBE": [3.175, 3.175, 3.175]}, "volume_per_atom_Å3": {"PBEsol": 15.33, "r²SCAN": 15.64, "RPBE": 16.0}, "bulk_modulus_GPa": {"PBEsol": 280, "r²SCAN": 272, "RPBE": 249}, "elastic_constants_in_PBEsol_GPa": {"C11": 498, "C12": 171, "C44": 106}}, "structure_in_PBEsol": {"point_group_within_0.04_Å": "m-3m", "in_words": "One Fe has 8 Mo at 2.70 Å, and lies on a site of Mo, which in the perfect crystal has 8 neighbours at a mean 2.71 Å. The largest moments, in μB, are 2.31 on Fe.", "nearest_atoms_Å": ["Fe 0.00 0.00 0.00", "Mo 1.56 1.56 -1.56", "Mo -1.56 -1.56 1.56", "Mo -1.56 -1.56 -1.56", "Mo -1.56 1.56 -1.56", "Mo 1.56 1.56 1.56", "Mo 1.56 -1.56 -1.56", "Mo 1.56 -1.56 1.56", "Mo -1.56 1.56 1.56"]}, "change_in_the_cell's_moment_μB": {"PBEsol": 2.7, "r²SCAN": 3.1, "RPBE": 2.9}, "guest's_moment_μB": {"PBEsol": 2.3, "r²SCAN": 2.9, "RPBE": 2.5}, "Bader_charges_and_volumes_in_PBEsol": "Fe -0.13 e and 12.6 Å³", "elastic_dipole_eV": {"PBEsol": [-6.1, -6.1, -6.1, 0.0, 0.0, 0.0], "r²SCAN": [-4.9, -4.9, -4.9, 0.0, 0.0, 0.0], "RPBE": [-4.8, -4.8, -4.8, 0.0, 0.0, 0.0]}, "relaxation_volume_Å3": {"PBEsol": -3.5, "r²SCAN": -2.9, "RPBE": -3.1}, "slopes_of_the_formation_energy": {"meV_per_%_of_biaxial_strain": {"(1 1 0)": {"PBEsol": 67, "r²SCAN": 54, "RPBE": 53}}, "meV_per_%_of_strain_under_uniaxial_stress": {"[1 0 0]": {"PBEsol": 30, "r²SCAN": 25, "RPBE": 24}}}, "agreement_of_the_methods": "Each of the defect's volumes and slopes has 3 methods. Of the 3 that aren't close to zero, they agree on every sign, and their range is a median 20% of the largest size.", "series_in_PBEsol": {"hydrostatic_pressure": {"volume_change_%": [-1.5, 0.0, 1.5], "pressure_GPa": [4.34, 0.0, -4.06], "defect": {"change_in_formation_energy_meV": [-96, 0, 88], "mean_distance_from_Fe_to_its_8_nearest_Mo_Å": [2.687, 2.702, 2.717]}}, "biaxial_strain_on_(1 1 0)": {"strain_%": [-2.0, -1.0, 0.0, 1.0, 2.0], "stress_GPa": [-10.17, -4.84, 0.0, 4.36, 8.28], "volume_change_per_unit_strain": 1.09, "defect": {"change_in_formation_energy_meV": [-156, -72, 0, 62, 112], "mean_distance_from_Fe_to_its_8_nearest_Mo_Å": [2.68, 2.691, 2.702, 2.713, 2.724]}}, "uniaxial_stress_along_[1 0 0]": {"strain_%": [-1.0, 0.0, 1.0], "stress_GPa": [-4.2, 0.0, 4.0], "volume_change_per_unit_strain": 0.49, "defect": {"change_in_formation_energy_meV": [-34, 0, 26], "mean_distance_from_Fe_to_its_8_nearest_Mo_Å": [2.697, 2.702, 2.707]}}}, "run_times": ["PBEsol relaxation, in the DFT code (128 atoms): 169 s on 32 vCPUs (AMD EPYC).", "PBEsol relaxation and search for lower states of the perfect supercell, in the DFT code (128 atoms): 113 s on 32 vCPUs (AMD EPYC).", "PBEsol relaxation and search for lower states, in the DFT code (128 atoms): 260 s on 32 vCPUs (AMD EPYC).", "PBEsol relaxations and searches for lower states under strain of the perfect supercell, in the DFT code, 3 runs (128 atoms): 189 to 1,262 s each on 32 vCPUs (AMD EPYC).", "PBEsol relaxations and searches for lower states under strain, in the DFT code, 3 runs (128 atoms): 880 to 2,158 s each on 32 vCPUs (AMD EPYC, Intel Xeon).", "r²SCAN relaxation and search for lower states of the perfect supercell, in the DFT code (128 atoms): 117 s on 32 vCPUs (AMD EPYC).", "r²SCAN relaxation and search for lower states, in the DFT code (128 atoms): 357 s on 32 vCPUs (AMD EPYC).", "RPBE relaxation and search for lower states of the perfect supercell, in the DFT code (128 atoms): 63 s on 32 vCPUs (AMD EPYC).", "RPBE relaxation and search for lower states, in the DFT code (128 atoms): 184 s on 32 vCPUs (AMD EPYC)."]}